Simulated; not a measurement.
{"formula": "Y5CoZn4", "space_group": "P4/mmm", "property": "Bader charges", "method": {"name": "r²SCAN, with Bader's analysis of the density", "program": "our DFT code", "known_error": "In our tests on over 100 crystals, our DFT code's and VASP's mean charges of an element differed by 0.01 e in the median, and by about 0.3 e at most, in perchlorates, where our DFT code's match a calculation with all the electrons."}, "notes": ["Sites are numbered by element in the order of the structure's list, and are given only where an element's atoms differ by 0.05 e or more.", "A Bader charge is not an oxidation state: in a salt it's usually smaller, and in an alloy it also counts how the atoms share the space.", "Our own script averages the atoms' charges, and gives any maximum of the density on a bond between two like atoms of a non-metal or metalloid to those atoms.", "Electrons between the atoms, as in an electride, count as an atom's unless the density has a maximum there.", "The remaining notes are on the crystal's structure and ground state.", "r²SCAN can give a metal moments that are too large, or that the real one lacks, and can choose the wrong order."], "caution": "The crystal's structure or ground state is in some doubt; see the notes after the results.", "values": {"mean_charges_e": {"Y": 1.47, "Co": -1.59, "Zn": -1.44}, "charges_of_unlike_sites_e": {"Zn1": -1.47, "Zn2": -1.4}, "mean_basin_volumes_Å3": {"Y": 17.3, "Co": 25.4, "Zn": 27.2}}, "structure": {"cell": {"a": 3.526, "c": 17.733}, "sites": [["Y", "1a", 0, 0, 0], ["Y", "2g", 0, 0, 0.2029], ["Y", "2g", 0, 0, 0.4079], ["Co", "1d", 0.5, 0.5, 0.5], ["Zn", "2h", 0.5, 0.5, 0.1015], ["Zn", "2h", 0.5, 0.5, 0.3046]], "relaxed_in": "r²SCAN", "starting_structure": "a calculated one from the Alexandria database"}, "ground_state": {"method": "r²SCAN", "program": "our DFT code", "energy_above_hull_meV_per_atom": 0, "magnetic_order": "antiferromagnetic", "kind_of_order_is_decided_in_this_method": false}, "notes_on_the_results": {"notes": ["The remaining notes are on the crystal's structure and ground state.", "The magnetic order is undecided, since the lowest states are too close to rank with confidence."]}, "run_times": {"this_property": ["Our DFT code, r²SCAN single point with Bader charges (20 atoms, 196 k-points, spin-polarised): 60 s on 16 vCPUs (AMD EPYC)."]}}